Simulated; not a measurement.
{"formula": "CuP2O6", "space_group": "C2/c", "property": "phonon spectrum", "method": {"name": "harmonic phonons by finite displacements in r²SCAN", "program": "The DFT code for the forces and phonopy 4.13 for the interpolation, with our own scripts for the force constants and sums", "known_error": "In our tests of r²SCAN on magnetic insulators, mostly with a U, the highest optical frequency at Γ, without any longitudinal shift, was typically 1% from the measured one and at worst 35% (17 crystals), and the entropy, which lacks the spins' part, up to 22% too low (4)."}, "notes": ["The force constants are from frozen waves at 6 distinct wavevectors, on a superlattice that is at least 15 Å across.", "Its magnetic state has less symmetry than its space group, as has any distortion that comes with it, which can split modes, and where it makes two kinds of one named point, the softer is listed.", "The LO–TO splitting is from Born charges and ε∞ found by perturbation theory with PBEsol+U, on the crystal as relaxed in PBEsol+U, with a U of 7 eV on Cu, so the longitudinal modes and the highest frequency are less sure than the rest.", "The optical frequencies at Γ are without the shift of the longitudinal modes.", "The sums over the modes are given whether or not the crystal survives to each temperature, and leave out anharmonicity, thermal expansion and the spins' part.", "An instability between the calculated wavevectors could be missed, as could a weak one to a uniform strain.", "The Debye temperature is that of a Debye spectrum with the same mean frequency, and can lie far from the usual one, which rests on the sound waves.", "The dispersion's lines are in the reciprocal axes of the conventional cell, and run from Γ up to the wave that doubles the primitive cell. A point with * is interpolated, which is least sure for the lowest branches, and can make a real mode imaginary. At ζ = 0 the longitudinal modes have their shift for that direction. Only the lowest and the highest modes are listed, and … stands for the rest.", "Wavevectors q are in the reciprocal axes of the conventional cell.", "The remaining notes are on the crystal's structure and ground state.", "r²SCAN can choose the wrong magnetic order, or give one to a crystal that really has none."], "caution": "The crystal's structure or ground state is in some doubt; see the notes after the results.", "structure": {"cell": {"a": 12.777, "b": 8.054, "c": 9.526, "beta": 118.61}, "sites": [["Cu", "4c", 0.25, 0.25, 0], ["Cu", "4e", 0, 0.5544, 0.25], ["P", "8f", 0.0113, 0.2432, 0.4769], ["P", "8f", 0.1865, 0.0052, 0.1959], ["O", "8f", 0.0364, 0.2674, 0.9078], ["O", "8f", 0.0451, 0.3882, 0.4127], ["O", "8f", 0.0823, 0.1329, 0.1685], ["O", "8f", 0.125, 0.1245, 0.5528], ["O", "8f", 0.2196, 0.4078, 0.8284], ["O", "8f", 0.2263, 0.0705, 0.8542]], "relaxed_in": "r²SCAN", "starting_structure": "a measured one from the Crystallography Open Database"}, "values": {"has_imaginary_modes": false, "highest_frequency_cm-1": 1362, "optical_frequencies_at_gamma_cm-1": [58, 63, 84, 86, 87, 105, 109, 110, 117, 130, 138, 141, 141, 149, 154, 155, 163, 167, 176, 183, 196, 200, 204, 214, 216, 219, 226, 244, 246, 247, 249, 263, 268, 272, 281, 308, 319, 326, 333, 334, 340, 350, 357, 367, 368, 379, 380, 398, 400, 400, 402, 404, 413, 435, 437, 443, 453, 458, 463, 482, 491, 505, 513, 518, 531, 538, 541, 543, 566, 583, 591, 600, 621, 655, 677, 707, 716, 719, 734, 772, 798, 912, 912, 990, 1001, 1014, 1021, 1052, 1067, 1071, 1082, 1094, 1113, 1118, 1122, 1138, 1161, 1249, 1251, 1255, 1269, 1269, 1273, 1317, 1325], "highest_longitudinal_frequency_at_gamma_cm-1": 1350, "frequencies_at_zone_boundary_cm-1": {"q = (1, 0, 0)": [29, 51, 57, 75, 83, 87, 87, 91, 98, 102, 118, 124, 127, 137, 139, 144, 145, 149, 163, 166, 179, 179, 181, 191, 198, 199, 204, 219, 232, 234, 235, 241, 242, 252, 262, 270, 294, 294, 304, 307, 312, 329, 344, 349, 352, 354, 360, 376, 378, 386, 391, 396, 400, 405, 409, 417, 440, 442, 444, 444, 448, 453, 483, 485, 503, 518, 522, 528, 541, 544, 559, 565, 588, 591, 604, 619, 672, 674, 707, 713, 715, 750, 773, 788, 912, 912, 984, 1003, 1025, 1052, 1064, 1070, 1077, 1098, 1111, 1124, 1129, 1130, 1130, 1155, 1244, 1248, 1262, 1267, 1279, 1280, 1286, 1362], "q = (1, 0, 1/2)": [51, 51, 66, 66, 78, 78, 102, 102, 110, 110, 113, 113, 130, 130, 138, 138, 158, 158, 170, 170, 176, 176, 184, 184, 194, 194, 210, 210, 215, 215, 243, 243, 248, 248, 264, 264, 288, 288, 319, 319, 331, 331, 351, 351, 354, 354, 367, 367, 380, 380, 393, 393, 398, 398, 404, 404, 439, 439, 445, 445, 453, 453, 493, 493, 506, 506, 538, 538, 542, 542, 547, 547, 589, 589, 611, 611, 667, 667, 715, 715, 728, 728, 784, 784, 912, 912, 1002, 1002, 1025, 1025, 1072, 1072, 1081, 1081, 1110, 1110, 1122, 1122, 1144, 1144, 1252, 1252, 1270, 1270, 1277, 1277, 1334, 1334], "q = (0, 0, 1/2)": [52, 52, 58, 58, 78, 78, 96, 96, 106, 106, 114, 114, 124, 124, 138, 138, 148, 148, 164, 164, 169, 169, 186, 186, 193, 193, 208, 208, 226, 226, 250, 250, 258, 258, 261, 261, 286, 286, 315, 315, 323, 323, 335, 335, 355, 355, 371, 371, 380, 380, 398, 398, 401, 401, 409, 409, 441, 441, 445, 445, 459, 459, 490, 490, 508, 508, 526, 526, 543, 543, 565, 565, 587, 587, 612, 612, 668, 668, 711, 711, 730, 730, 785, 785, 912, 912, 1006, 1006, 1021, 1021, 1061, 1061, 1072, 1072, 1114, 1114, 1117, 1117, 1152, 1152, 1253, 1253, 1265, 1265, 1289, 1289, 1335, 1335], "q = (1/2, 1/2, 0)": [53, 59, 60, 72, 85, 86, 89, 98, 103, 106, 111, 120, 121, 127, 141, 142, 145, 150, 153, 156, 170, 171, 184, 191, 193, 202, 209, 212, 218, 220, 243, 243, 250, 256, 260, 261, 277, 298, 299, 328, 331, 334, 338, 341, 347, 351, 358, 377, 383, 384, 395, 400, 406, 409, 411, 415, 432, 441, 442, 449, 453, 455, 486, 494, 514, 518, 519, 530, 543, 545, 550, 571, 574, 596, 615, 615, 658, 673, 708, 713, 716, 743, 782, 790, 912, 912, 992, 1003, 1027, 1044, 1062, 1067, 1077, 1094, 1103, 1114, 1117, 1137, 1142, 1161, 1245, 1254, 1259, 1263, 1271, 1293, 1311, 1347], "q = (1/2, 1/2, 1/2)": [57, 63, 70, 77, 77, 82, 87, 101, 105, 107, 111, 113, 121, 130, 132, 134, 138, 146, 147, 163, 175, 180, 189, 190, 192, 200, 214, 215, 224, 225, 239, 244, 246, 255, 259, 269, 273, 300, 306, 322, 327, 330, 336, 344, 351, 354, 367, 377, 379, 385, 386, 391, 407, 408, 409, 414, 434, 440, 443, 450, 451, 459, 492, 493, 511, 517, 522, 535, 539, 547, 548, 562, 585, 586, 615, 616, 663, 666, 708, 714, 728, 734, 782, 788, 912, 912, 1002, 1002, 1033, 1042, 1058, 1060, 1076, 1077, 1106, 1112, 1117, 1126, 1150, 1155, 1252, 1253, 1268, 1273, 1273, 1302, 1302, 1347]}, "dispersion_cm-1": {"(ζ, 0, 0)": {"ζ = 0": [0, 0, 0, 58, 63, 84, 87, 90, 105, 109, 112, 117, 133, 138, 141, 149, 154, 154, "…", 1269, 1269, 1273, 1317, 1325], "ζ = 1/2*": [24, 38, 55, 56, 59, 83, 89, 95, 104, 111, 114, 119, 130, 139, 140, "…", 1267, 1275, 1277, 1295, 1350], "ζ = 1": [29, 51, 57, 75, 83, 87, 87, 91, 98, 102, 118, 124, 127, 137, 139, "…", 1267, 1279, 1280, 1286, 1362]}, "(0, ζ, 0)": {"ζ = 0": [0, 0, 0, 58, 63, 84, 86, 87, 105, 109, 110, 117, 130, 138, 141, 141, 149, "…", 1269, 1273, 1282, 1325, 1346], "ζ = 1/2*": [49, 58, 65, 70, 83, 85, 89, 100, 100, 103, 114, 117, 119, 128, 140, "…", 1263, 1271, 1290, 1309, 1353], "ζ = 1": [29, 51, 57, 75, 83, 87, 87, 91, 98, 102, 118, 124, 127, 137, 139, "…", 1267, 1279, 1280, 1286, 1362]}, "(0, 0, ζ)": {"ζ = 0": [0, 0, 0, 58, 63, 84, 87, 87, 105, 109, 110, 117, 131, 138, 141, 141, 149, "…", 1269, 1273, 1317, 1325, 1334], "ζ = 1/4*": [22, 40, 51, 64, 65, 78, 91, 94, 105, 108, 113, 115, 125, 129, 137, "…", 1268, 1275, 1306, 1331, 1335], "ζ = 1/2": [52, 52, 58, 58, 78, 78, 96, 96, 106, 106, 114, 114, 124, 124, 138, 138, 148, 148, 164, 164, 169, 169, 186, 186, 193, 193, 208, 208, 225, 225, "…", 1152, 1152, 1253, 1253, 1265, 1265, 1289, 1289, 1335, 1335]}}, "density_of_states": {"bin_width_cm-1": 100, "percent_of_modes": [7, 16, 12, 13, 11, 9, 4, 6, 0, 3, 6, 6, 6, 2]}, "mean_frequency_cm-1": 520, "mean_frequency_by_element_cm-1": {"Cu": 204, "P": 639, "O": 533}, "debye_temperature_of_the_mean_frequency_K": 997, "widest_gap_cm-1": 113, "branch_groups": [{"branches": 56, "range_cm-1": [0, 422], "kinetic_energy_percent": {"O": 66, "Cu": 20, "P": 14}}, {"branches": 6, "range_cm-1": [431, 465], "kinetic_energy_percent": {"O": 69, "P": 27}}, {"branches": 14, "range_cm-1": [482, 621], "kinetic_energy_percent": {"O": 74, "P": 24}}, {"branches": 2, "range_cm-1": [654, 677], "kinetic_energy_percent": {"O": 50, "P": 49}}, {"branches": 4, "range_cm-1": [707, 750], "kinetic_energy_percent": {"P": 56, "O": 43}}, {"branches": 2, "range_cm-1": [772, 798], "kinetic_energy_percent": {"P": 73, "O": 27}}, {"branches": 2, "range_cm-1": [911, 912], "kinetic_energy_percent": {"O": 87, "P": 13}}, {"branches": 14, "range_cm-1": [984, 1162], "kinetic_energy_percent": {"O": 77, "P": 23}}, {"branches": 8, "range_cm-1": [1244, 1362], "kinetic_energy_percent": {"O": 61, "P": 39}}], "zero_point_energy_meV_per_atom": 96.7, "vibrational_free_energy_meV_per_atom": {"50 K": 97, "100 K": 95, "200 K": 87, "298 K": 74, "600 K": 1, "1000 K": -146}, "vibrational_entropy_J_per_K_mol_atoms": {"50 K": 1.3, "100 K": 4.3, "200 K": 10.7, "298 K": 16.2, "600 K": 29.3, "1000 K": 40.7}, "isochoric_heat_capacity_J_per_K_mol_atoms": {"50 K": 2.6, "100 K": 6.4, "200 K": 12.2, "298 K": 15.8, "600 K": 21.2, "1000 K": 23.3}, "isochoric_specific_heat_at_298_K_J_per_g_K": 0.642, "mean_on_site_force_constant_N_per_m": {"Cu": 211, "P": 1021, "O": 397}, "rms_displacement_along_one_axis_at_298_K_Å": {"Cu": 0.091, "P": 0.082, "O": 0.116}, "rms_displacement_along_one_axis_at_0_K_Å": {"Cu": 0.043, "P": 0.041, "O": 0.062}, "rms_displacement_by_axis_at_298_K_Å": {"Cu": {"a": 0.112, "b": 0.075, "c": 0.083}, "P": {"a": 0.096, "b": 0.072, "c": 0.084}, "O": {"a": 0.127, "b": 0.114, "c": 0.106}}}, "ground_state": {"method": "r²SCAN", "program": "dft", "energy_above_hull_meV_per_atom": 0, "magnetic_order": "antiferromagnetic", "kind_of_order_is_decided_in_this_method": false}, "notes_on_the_results": {"notes": ["The zone's boundary is listed only where a wave doubles the cell. The softest mode there has 74% of its kinetic energy on O and 23% on Cu. O moves furthest.", "The forces are those of its calculated antiferromagnetic order at 0 K.", "The remaining notes are on the crystal's structure and ground state.", "The magnetic order is undecided, since the lowest states are too close to rank with confidence.", "The gap depends on the order: in r²SCAN and on the same k-points, another state, with a net moment of 0.5 μB per formula unit, has a gap that is 0.06 eV narrower.", "Without a U, the gap in r²SCAN of a compound with moments on an open d shell can be several times too narrow."]}, "run_times": {"this_property": ["r²SCAN single point, 491 runs (spin-polarised): from 41 s (36 atoms, 4×4×4 k-mesh) to 2.9 min (72 atoms, 32 k-points) on 16 vCPUs, summing to 15 h.", "PBEsol+U single point, 3 runs (36 atoms, spin-polarised): from 23 s (24 k-points) to 83 s (100 k-points) on 16 vCPUs (AMD EPYC), summing to 2.2 min.", "PBEsol+U search for the lowest filling of the orbitals (36 atoms, 9 k-points, spin-polarised, light settings): 46 s on 4 vCPUs (AMD EPYC).", "PBEsol+U relaxation (36 atoms, 24 k-points, spin-polarised, 8 steps): 52 s on 16 vCPUs (AMD EPYC).", "PBEsol+U single point with band energies, 2 runs (36 atoms, 100 k-points, spin-polarised): 2.8 min (bands at 108 k-points) and 3.0 min (bands at 125 k-points) on 16 vCPUs (AMD EPYC).", "PBEsol+U DFPT permittivity and Born charges with their ground state (36 atoms, 45 k-points, 96-point k-mesh for the field's response in a reduced basis, spin-polarised): 13 min on 16 vCPUs (AMD EPYC).", "phonopy, phonon spectrum and thermal properties from given force constants (36 atoms): 57 s on 4 vCPUs (Intel Xeon).", "phonopy, phonon density of states from given force constants (36 atoms): 19 s on 4 vCPUs (Intel Xeon).", "phonopy, phonon dispersion from given force constants (36 atoms): 2 s on 4 vCPUs (Intel Xeon).", "Together these used 238 vCPU-hours."]}}